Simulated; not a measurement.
{"formula": "Ba2Ga5Ge", "space_group": "Cmcm", "property": "orbital make-up of the electronic states", "method": {"name": "r²SCAN, with Löwdin's projections of the states", "program": "our DFT code", "known_error": "In our tests on 61 crystals, our DFT code and VASP agreed within 0.05 eV on a centre and 1 point on a share nine times in ten, but another choice of orbitals often changes a share by 10 to 60% of itself, and typically moves a centre by 0.1 eV, or by 0.3 for an early metal's d and 0.7 for a metal's p."}, "notes": ["Our DFT code projects the states on free atoms' orbitals, made orthogonal by Löwdin's method, and our own script averages over energy, so counts and shares are approximate.", "A shell's centre is the mean energy of the middle 80% of its filled states, over all its element's atoms, and its marks are the means around their 10% and 90% points. Its count includes its share of the bonds, so a formally empty shell has one too.", "Energies are from the Fermi level, and states are counted down to −17 eV. A shell may have gaps between its marks, so its centre is a mean and needn't be a level. Weight in a distant band can pull a mark far out, and the centre too.", "Densities of states are of both spins, and are converged to about 5%, except beside narrow peaks and in dips. Those at the Fermi level are averaged over about 0.1 eV, so beside a steep edge they take in its tail.", "The rest of the states lies in shells that aren't named, such as most elements' outer s, or in no orbital, as between the atoms. Most metals' empty p shells aren't projected on, so their neighbours' counts and shares take in part of that weight.", "The empty d shell of Ba is projected on for the shares, and not for the counts.", "The d shell of Ba is wide enough to take in part of the neighbours' states, so its weight at the Fermi level can be too high.", "These states are calculated without spin–orbit coupling, which would split Ba 5p."], "values": {"filled_shells": {"Ba 5p": {"electrons_per_atom": 5.9, "centre_eV": -13.62, "lower_mark_eV": -13.8, "upper_mark_eV": -12.5}, "Ga 4s": {"electrons_per_atom": 1.2, "centre_eV": -6.39, "lower_mark_eV": -9.4, "upper_mark_eV": -2.8}, "Ga 4p": {"electrons_per_atom": 2.3, "centre_eV": -3.05, "lower_mark_eV": -8.9, "upper_mark_eV": -0.8}, "Ge 4s": {"electrons_per_atom": 1.4, "centre_eV": -8.33, "lower_mark_eV": -9.8, "upper_mark_eV": -4.4}, "Ge 4p": {"electrons_per_atom": 3.3, "centre_eV": -2.18, "lower_mark_eV": -6.4, "upper_mark_eV": -0.6}}, "states_at_the_fermi_level_per_eV_per_atom": 0.3, "mean_states_per_eV_per_atom_in_ranges_from_the_fermi_level": {"−1.5 to 0 eV": 0.48, "−0.3 to 0 eV": 0.27, "0 to 0.3 eV": 0.31, "0 to 1.5 eV": 0.38}, "shares_at_the_fermi_level_percent": {"Ga 4p": 46, "Ba 5d": 29, "Ge 4p": 13, "Ga 4s": 8, "Ge 4s": 1, "the rest": 4}, "states_at_the_fermi_level_per_eV_per_atom_of_its_element": {"Ba 5d": 0.34, "Ga 4s": 0.037, "Ga 4p": 0.22, "Ge 4s": 0.03, "Ge 4p": 0.3}}, "structure": {"cell": {"a": 4.583, "b": 19.388, "c": 9.014}, "sites": [["Ba", "4a", 0, 0, 0], ["Ba", "4c", 0, 0.2095, 0.25], ["Ga", "4c", 0, 0.4305, 0.25], ["Ga", "8f", 0, 0.1683, 0.6135], ["Ga", "8f", 0, 0.3629, 0.5039], ["Ge", "4c", 0, 0.569, 0.25]], "relaxed_in": "r²SCAN", "starting_structure": "a calculated one from the Alexandria database"}, "ground_state": {"method": "r²SCAN", "program": "our DFT code", "energy_above_hull_meV_per_atom": 67, "magnetic_order": "none"}, "notes_on_the_results": {"notes": ["Within 1.5 eV of the Fermi level the density of states, per eV and atom and averaged over about 0.1 eV, is highest (0.78) at −1.35 eV. It stays above half of that from −2.23 to −0.78 eV, which reaches beyond those 1.5 eV. Within 1.5 eV of the Fermi level it is lowest (0.26) at −0.15 eV."]}, "run_times": {"this_property": ["Our DFT code, r²SCAN single point with density of states, 2 runs (16 atoms, 256 k-points, 1,800-point k-mesh for the density of states): 4.1 min each on 16 vCPUs (Intel Xeon).", "Of these, the runs added for the analysis of the shells (methods run: r²SCAN) used 66 vCPU-minutes.", "Of these, the runs added for the analysis of the Fermi level (methods run: r²SCAN) used 66 vCPU-minutes.", "A calculation may also rest on runs that weren't added for it."]}}